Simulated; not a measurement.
{"formula": "BaGaSb", "space_group": "P3m1", "property": "effective masses", "method": {"name": "r²SCAN+rVV10 without spin–orbit coupling or phonons, as the bare bands' conductivity masses, averaged over each edge's carriers at 300 K", "program": "The DFT code and BoltzTraP2 26.3.1", "known_error": "In our tests against HSE06 with spin–orbit coupling, r²SCAN's mean masses were 8% off for the electrons of 12 semiconductors and 13% off for the holes of nine, which were mostly too light."}, "notes": ["A carrier's mass is the harmonic mean over directions.", "The distance to the next band is the least at one k-point, among the states within 0.1 eV of the edge.", "Spin–orbit coupling on its heavy atoms can change the masses markedly.", "Coordinates of k are in the reciprocal axes of the conventional cell."], "caution": "The crystal's structure or ground state is in some doubt; see the notes after the results.", "structure": {"cell": {"a": 4.557, "c": 5.302}, "sites": [["Ba", "1a", 0, 0, 0], ["Ga", "1b", "1/3", "2/3", 0.3628], ["Sb", "1c", "2/3", "1/3", 0.5585]], "relaxed_in": "r²SCAN+rVV10", "starting_structure": "a calculated one from the Alexandria database"}, "values": {"electron_mass_mₑ": 0.26, "electron_masses_by_direction_mₑ": {"in the ab plane": 0.19, "along c": 0.72}, "electron_density_of_states_mass_mₑ": 0.29, "effective_density_of_conduction_states_at_300_K_per_cm3": 3.9e+18, "conduction_bottom_at": "Γ", "distance_to_the_next_conduction_band_eV": 1.65, "hole_mass_mₑ": 0.3, "hole_masses_by_direction_mₑ": {"in the ab plane": 0.24, "along c": 0.62}, "hole_density_of_states_mass_mₑ": 1.5, "effective_density_of_valence_states_at_300_K_per_cm3": 4.6e+19, "valence_top_at": "near k = (0.11, 0.01, 0.35)", "distance_to_the_next_valence_band_eV": 1.21}, "ground_state": {"method": "r²SCAN+rVV10", "program": "dft", "energy_above_hull_meV_per_atom": 60, "magnetic_order": "none"}, "notes_on_the_results": {"notes": ["The remaining notes are on the crystal's structure and ground state.", "In r²SCAN+rVV10, a gap as narrow as this crystal's is often half the real one, or less."]}, "run_times": {"this_property": ["r²SCAN+rVV10 single point with band energies, 6 runs (3 atoms, 288 k-points): from 10 s (bands at 1 k-point) to 26 s (bands at 240 k-points) on 4 vCPUs (AMD EPYC), summing to 1.8 min.", "BoltzTraP2, band interpolation and Boltzmann transport (3 atoms, 2 bands, 520 irreducible k-points): 7 s on 4 vCPUs (AMD EPYC).", "Together these used 7.6 vCPU-minutes."]}}